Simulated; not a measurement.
{"formula": "Sc2Te3", "space_group": "Fddd", "property": "point defect", "of": {"defect": "Fe on Sc's site", "site": ["Sc", "16g", 0.125, 0.125, 0.0428]}, "method": {"name": "HSE06 supercell at one k-point, with the atoms relaxed from where r²SCAN+rVV10 left them after a search in PBEsol, and corrected for its size", "program": "VASP 6.6.1, with our DFT code for the band gap and the permittivities, and pydefect 0.10.1 for the correction", "known_error": "Twelve levels of V to Ni in five semiconductors, none an oxide or halide, lay 0.2 eV too near the valence band on average and up to 0.75; those tests had no relaxation in the hybrid."}, "notes": ["Where Fe has a partly filled d or f shell, its levels are less sure, since its starting structures and spins come from semilocal functionals, and a hybrid too can misplace such a shell.", "Only the nearest neighbours are listed, so longer bonds may be left out. An element's sites are numbered in the order in which the structure lists them.", "The remaining notes are on the crystal's structure and ground state.", "With spin–orbit coupling a gap in r²SCAN+rVV10 is usually too narrow, so it needn't be nearer the real one than the gap without."], "caution": "Some of these results are doubtful; see the notes after them.", "structure": {"origin_choice": 2, "cell": {"a": 8.255, "b": 11.661, "c": 24.681}, "sites": [["Sc", "16g", 0.125, 0.125, 0.0428], ["Sc", "16g", 0.125, 0.125, 0.3746], ["Te", "16e", 0.378, 0.125, 0.125], ["Te", "32h", 0.1247, 0.3749, 0.5419]], "relaxed_in": "r²SCAN+rVV10", "starting_structure": "a measured one from the Crystallography Open Database"}, "values": {"host_band_gap_eV": 0.61, "stable_charges": [0, -1], "further_charges_may_be_stable": true, "transition_levels": [{"charges": "0/-1", "above_valence_band_eV": null, "below_conduction_band_eV": null}]}, "ground_state": {"method": "r²SCAN+rVV10", "program": "our DFT code", "energy_above_hull_meV_per_atom": 0, "magnetic_order": "none"}, "notes_on_the_results": {"notes": ["Charges from +1 to −3 were calculated, in a supercell of 60 atoms whose images lie 11.7 Å apart. There, at one mean-value k-point, away from Γ, VASP relaxed 98 defect structures with PBEsol, and then, with r²SCAN+rVV10, the best at each charge that the defect held. A relaxation stops, often at its first step in the second functional, once it is predicted to gain under 4 meV more in the first or 8 meV in the second, and that gain is counted. One that runs out of steps may have up to 50 meV left. The size correction (after Kumagai and Oba) uses a static permittivity of 22 to 23 by axis, from our DFT code's perturbation theory with r²SCAN. That functional gives this crystal a direct gap of only 0.26 eV, so the permittivity is a rough one, from a coarse k-mesh that avoids the points of high symmetry. Each of two sites of Sc had its own search through the charges. The numbers here are for the site Sc1, on which the defect costs least in r²SCAN+rVV10, to within 0.05 eV, at a charge of 0.", "VASP then relaxed the perfect cell and four of the defect's structures in HSE06, on the same lattice but without dispersion forces. The perfect cell's atoms moved by up to 0.02 Å, which gained 0.02 eV, and the defect's structures were given the same moves beforehand. The valence-band top is the perfect cell's highest level, moved by r²SCAN's step from its k-point to the true top. The gap of 0.61 eV is HSE06's by our DFT code on r²SCAN's structure, plus the 0.01 eV by which relaxing widened it at the cell's k-point. Spin–orbit coupling is left out, and may narrow that gap by up to a few tenths of an eV.", "With r²SCAN+rVV10, VASP also ran the states that are stable or nearly so in a larger supercell, of 120 atoms whose images lie 16.0 Å apart, but at a charge of +1, a carrier that was held in the first cell didn't stay localised there. So they all keep the first cell's energies, of which that state's is less sure than usual.", "As the Fermi level rises through the gap, the defect's charge goes from 0 to −1. (0/−1) isn't settled: at a charge of 0, a further hole may well be held like the one before it, but this method can't show by how much. It isn't known whether the defect can turn positive.", "Counting from the valence-band top, the study from r²SCAN+rVV10's energies, in HSE06's gap of 0.60 eV on r²SCAN's structure, has (0/−1) at 0.17 eV.", "At a charge of −1, with four unpaired electrons and 94% of the atoms' spin on one Fe, it has 6 Te at 2.74 to 3.22 Å, where Sc had 6 Te at 2.90 to 2.94 Å, and lies 0.4 Å off the site.", "In HSE06 some of the charge is in a band at a charge of +1, so that state is left out.", "The defect's own relaxation in HSE06 gained 0.12 eV at 0, 0.02 eV at −1 and 0.03 eV at −2.", "The levels on the other site are only for information, and are from r²SCAN+rVV10's energies, counted from HSE06's valence-band top. On Sc2 it costs 0.04 eV less in mid-gap, and has (0/−1) at 0.10 eV.", "These further numbers aren't settled. By HSE06's own states, at +1, 0, −1 and −2, (0/−1) lies 0.04 eV inside the valence band.", "Another form of this crystal is 1 meV per atom lower, so this one may be unstable to a distortion that this supercell can't hold.", "The remaining notes are on the crystal's structure and ground state.", "In r²SCAN+rVV10, a gap as narrow as this crystal's is often half the real one, or less."]}, "run_times": {"this_property": ["Our DFT code, r²SCAN single point (20 atoms, 25 k-points): 12 s on 4 vCPUs (AMD EPYC).", "Our DFT code, r²SCAN single point (20 atoms, 96 k-points): 12 s on 16 vCPUs (AMD EPYC).", "Our DFT code, r²SCAN single point with band energies, 2 runs (20 atoms, 48 k-points): 14 s (bands at 18 k-points) and 26 s (bands at 63 k-points) on 16 vCPUs (AMD EPYC).", "Our DFT code, HSE06 single point with band energies, 2 runs (20 atoms, 32 k-points): 2.6 min (bands at 4 k-points) and 3.7 min (bands at 1 k-point) on 32 vCPUs (AMD EPYC).", "Our DFT code, r²SCAN single point with band energies (20 atoms, 32 k-points, bands at 4 k-points): 3 s on one H100 GPU.", "Our DFT code, r²SCAN DFPT permittivity and Born charges with their ground state (20 atoms, 15 k-points): 76 s on one H100 GPU.", "Our DFT code, r²SCAN DFPT Γ-point phonons with their ground state (20 atoms, 15 k-points): 39 min on 16 vCPUs (AMD EPYC).", "pydefect, finite-size charge corrections, 103 runs: 2 to 3 s each on 4 vCPUs, summing to 3.8 min.", "Its runs, timed or not, include those on the perfect crystal, and the semilocal search for the defect's structures."]}}